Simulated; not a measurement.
{"material": "amorphous Ag₁₁Se₆₀S₂₉", "family": "selector and phase-change alloys", "design": {"base": "Se", "second": "S", "second_percent": 29, "third": "Ag", "third_percent": 11, "fourth": null, "fourth_percent": 0}, "nominal_atomic_percent": {"Ag": 11.0, "S": 29.0, "Se": 60.0}, "method": "One cell of this glass, which learned potentials quenched from the melt and DFT then relaxed. One cell's values scatter about the glass's. The melts were cooled under a load, which was chosen to bring six trial glasses near their measured densities. So fast a quench leaves more disorder than a real glass has, and the composition may really crystallise or unmix. VASP then calculated the cells in r²SCAN+rVV10 at one k-point, without spin. A learned potential proposes how the ions follow a strain or a field, and directions in which it slides are pinned. That can leave one cell's modulus a fifth too high. The moduli are Voigt's averages, an upper bound. Neighbours are counted within 0.4 Å of the sum of their covalent radii but not across four-membered rings, and their means are over the atoms. The mean bond length averages each kind of bond's median. The formation energy is from the elements' crystals and molecules, with no correction. The electrons' responses are plain r²SCAN's. The spectrum is of independent electrons on a finer mesh, with the empty bands raised by HSE06's shift. Tauc's line is fitted where α is 100,000 to 400,000 per cm. The index is at 1550 nm, from that spectrum alone. The index leaves out the defects' absorption, below the Tauc gap or under 0.25 eV in r²SCAN. A nearly gapless cell's index can be a fifth from the others'.", "check_against_measurements": {"summary": "Against measurements on chalcogenide films and glasses, this method's mean error, and its root-mean-square error in a change, were: density 3% low and 4% (32 cases, and 1 with no value); Young's modulus 14% low and 20% (32 cases); index 7% high and 11% (18 cases); dielectric constant κ 4% high and 24% (8 cases, and 2 with no value); Tauc gap 22% low and 29% (27 cases). Over amorphous materials of all sorts, they were 1% high and 2% for 50 bond lengths, and 1% high and 13% for 53 coordination numbers. Between like materials the Tauc gap did no better than predicting no change. There were too few cases to judge dielectric constant κ. No formation energy or thermal conductivity was compared.", "properties": {"density": {"bar": "met", "least_change_taken_as_resolved": "10%"}, "Young's modulus": {"bar": "missed, with an error in a change of 20%, against a bar of 13% and 44% for predicting no change", "least_change_taken_as_resolved": "22%"}, "refractive index": {"bar": "missed, with an error in a change of 11%, against a bar of 3.5% and 22% for predicting no change", "least_change_taken_as_resolved": "13%"}, "mean bond length": {"bar": "missed, with an error in a change of 2.7% among films, against a bar of 2% and 22% for predicting no change", "least_change_taken_as_resolved": "4%"}, "mean coordination number": {"bar": "missed, with an error in a change of 13% (15% among films), against a bar of 10% and 69% for predicting no change", "least_change_taken_as_resolved": "17%"}}, "failed": {"Tauc gap, between like materials": "an error in a change of 29%, against a bar of 9% and 24% for predicting no change"}}, "atoms_in_the_cell": {"Ag": 12, "S": 30, "Se": 62}, "density_g_per_cm3": 4.184, "youngs_modulus_gpa": 15.393, "mean_coordination": 2.481, "mean_bond_length_angstrom": 2.399, "formation_energy_ev_per_atom": 0.095, "bulk_modulus_gpa": 14.158, "shear_modulus_gpa": 5.836, "failures": [], "structure_from_the_learned_potential": {"cubic_cell_side_angstrom": 13.864, "positions_angstrom": {"Ag": [[13.755, 5.283, 3.794], [10.651, 10.438, 7.524], [3.641, 3.346, 10.123], [3.689, 5.482, 12.205], [9.353, 9.601, 3.879], [7.407, 9.057, 9.769], [5.862, 8.384, 12.277], [3.684, 9.698, 4.57], [6.478, 11.926, 7.409], [2.265, 6.842, 7.473], [0.385, 12.507, 9.649], [12.464, 6.589, 6.354]], "S": [[8.511, 11.612, 12.203], [9.544, 11.695, 10.513], [12.834, 3.0, 1.638], [6.222, 8.892, 1.829], [0.42, 12.86, 3.864], [12.499, 5.005, 1.749], [6.07, 2.512, 4.991], [3.582, 6.693, 3.672], [12.967, 8.03, 1.623], [11.396, 3.293, 10.676], [9.705, 5.023, 12.954], [5.708, 12.802, 5.042], [3.204, 8.667, 12.475], [7.489, 9.182, 0.345], [8.334, 10.405, 6.155], [12.981, 9.949, 2.362], [1.582, 4.415, 6.768], [11.603, 2.299, 0.14], [12.555, 12.342, 12.968], [6.1, 1.875, 6.882], [11.326, 13.267, 5.515], [13.806, 13.084, 0.472], [7.302, 0.428, 13.234], [6.486, 4.61, 5.149], [9.215, 6.483, 11.617], [13.553, 4.336, 6.02], [13.013, 11.299, 8.027], [2.605, 5.68, 9.913], [9.756, 9.747, 9.819], [12.351, 0.866, 6.508]], "Se": [[7.323, 7.826, 3.502], [10.094, 1.116, 1.308], [13.072, 10.141, 12.558], [9.132, 7.156, 7.453], [9.901, 1.086, 9.088], [3.023, 3.583, 5.223], [2.606, 4.745, 3.181], [1.488, 4.881, 13.542], [13.348, 9.788, 4.558], [0.559, 9.743, 7.449], [5.603, 5.306, 6.991], [12.642, 13.143, 2.461], [6.667, 13.038, 1.1], [0.92, 1.095, 4.441], [13.723, 6.077, 12.258], [3.938, 11.221, 0.846], [8.517, 12.632, 2.525], [3.989, 0.936, 2.399], [6.272, 3.583, 10.37], [9.469, 3.169, 11.748], [1.893, 13.665, 11.224], [2.718, 10.787, 12.648], [9.958, 5.823, 5.661], [6.886, 2.463, 0.014], [9.191, 13.839, 5.683], [13.723, 7.698, 8.373], [9.105, 2.783, 2.594], [11.052, 4.811, 9.106], [11.073, 9.036, 12.588], [3.214, 13.715, 7.486], [6.334, 10.969, 11.656], [6.89, 1.329, 10.074], [4.666, 0.364, 10.627], [0.492, 5.096, 10.224], [10.921, 7.84, 0.882], [9.654, 3.443, 6.176], [2.97, 7.784, 0.832], [10.836, 3.003, 4.262], [3.956, 2.123, 7.638], [7.312, 8.575, 6.85], [1.372, 2.074, 10.768], [3.872, 0.515, 0.114], [7.306, 4.88, 8.69], [9.615, 10.778, 1.641], [3.633, 8.834, 8.788], [11.381, 8.883, 5.434], [12.184, 0.49, 8.672], [5.396, 7.46, 9.631], [11.091, 6.809, 10.406], [5.282, 12.112, 9.829], [8.951, 13.079, 7.923], [4.564, 2.64, 13.234], [3.547, 13.488, 5.195], [6.077, 5.867, 12.946], [1.753, 1.794, 2.396], [4.453, 10.184, 7.07], [2.067, 7.722, 4.918], [2.359, 9.789, 1.849], [6.026, 5.315, 1.381], [5.588, 11.088, 3.614], [0.802, 2.695, 13.098], [8.094, 5.991, 2.215]]}}, "structure_relaxed_by_dft": {"cubic_cell_side_angstrom": 14.159, "positions_angstrom": {"Ag": [[13.713, 4.918, 4.101], [10.833, 10.724, 7.689], [3.739, 3.255, 10.279], [3.947, 5.554, 12.257], [9.599, 9.547, 4.038], [7.398, 9.486, 9.702], [5.689, 8.955, 12.32], [4.393, 9.836, 5.176], [6.337, 11.133, 7.012], [2.475, 6.989, 7.747], [0.579, 12.571, 9.959], [12.791, 6.738, 6.229]], "S": [[8.647, 11.909, 12.588], [9.321, 12.146, 10.757], [13.352, 3.22, 1.341], [6.598, 9.148, 1.879], [0.204, 13.073, 3.996], [13.19, 5.188, 1.802], [6.298, 2.931, 5.108], [3.892, 6.736, 3.871], [13.299, 8.32, 1.336], [11.712, 3.437, 10.717], [9.786, 5.189, 12.9], [5.845, 13.146, 5.142], [3.073, 9.128, 12.943], [8.085, 9.847, 0.653], [8.504, 10.299, 6.297], [13.087, 10.152, 2.314], [1.656, 4.545, 6.94], [11.823, 2.879, 14.144], [12.394, 12.755, 13.453], [6.444, 1.991, 6.866], [11.231, 12.867, 5.768], [13.645, 13.558, 0.63], [7.447, 0.518, 13.677], [6.741, 4.955, 5.568], [9.399, 6.674, 11.555], [13.866, 4.398, 6.421], [13.258, 11.326, 8.556], [2.787, 5.664, 10.01], [9.65, 10.255, 9.947], [12.339, 0.241, 6.556]], "Se": [[7.504, 7.907, 3.439], [10.556, 1.372, 0.949], [13.096, 10.641, 12.827], [9.616, 6.978, 7.25], [9.839, 1.16, 8.85], [3.052, 3.741, 5.352], [2.61, 4.991, 3.411], [1.794, 4.818, 13.691], [13.606, 9.879, 4.412], [0.521, 9.936, 7.635], [5.674, 5.51, 7.381], [12.647, 13.43, 2.697], [6.982, 13.482, 1.365], [0.796, 1.001, 4.555], [0.261, 6.202, 12.497], [3.902, 11.513, 1.218], [9.018, 13.126, 2.41], [3.981, 1.015, 2.65], [6.351, 3.64, 10.791], [9.732, 3.308, 11.707], [2.054, 13.853, 11.507], [2.544, 11.191, 13.34], [10.387, 5.857, 5.255], [7.053, 2.579, 0.086], [9.124, 13.629, 5.683], [14.072, 7.768, 8.257], [9.272, 2.477, 2.567], [11.371, 4.965, 9.157], [11.259, 9.303, 12.723], [3.707, 14.065, 7.813], [6.297, 11.501, 12.513], [7.034, 1.397, 10.471], [4.812, 0.323, 10.902], [0.651, 5.238, 10.407], [11.295, 7.925, 0.645], [10.099, 3.535, 5.962], [3.161, 8.088, 0.941], [11.115, 2.596, 4.156], [4.362, 2.19, 7.763], [7.727, 8.291, 6.876], [1.542, 1.932, 10.901], [4.02, 0.601, 0.353], [7.29, 5.002, 9.1], [9.723, 10.818, 1.766], [3.425, 9.125, 9.129], [11.683, 9.054, 5.558], [11.995, 0.207, 8.728], [5.378, 8.002, 9.804], [11.341, 6.959, 10.462], [5.627, 12.31, 10.433], [8.625, 13.465, 7.976], [4.686, 2.682, 13.706], [3.662, 13.694, 5.495], [6.17, 6.48, 13.036], [1.701, 1.755, 2.57], [3.891, 10.899, 7.634], [2.746, 7.915, 5.332], [2.491, 9.902, 2.179], [6.026, 5.6, 1.109], [5.808, 11.396, 3.771], [0.88, 2.732, 13.183], [8.062, 5.918, 2.152]]}}, "run_times": ["melt and quench on the learned potential PET-MAD-S 1.6 (with VASP's single points, to correct its pressure), 6 runs (96 to 104 atoms): 4,877 to 5,354 s each on 4 vCPUs (AMD EPYC).", "r²SCAN+rVV10 relaxation in VASP, 6 runs (96 to 104 atoms): 551 to 1,871 s each on 16 vCPUs (AMD EPYC, Intel Xeon).", "a step, with no result, 4 runs: 75 to 179 s each on 16 vCPUs (AMD EPYC, Intel Xeon).", "r²SCAN+rVV10 elastic constants in VASP, 6 runs (96 to 104 atoms): 809 to 1,803 s each on 16 vCPUs (AMD EPYC).", "HSE06 levels in VASP, 4 runs (96 to 104 atoms): 193 to 500 s each on 16 vCPUs (AMD EPYC, Intel Xeon).", "r²SCAN optical spectrum in VASP, 4 runs (96 to 104 atoms): 528 to 1,195 s each on 16 vCPUs (AMD EPYC, Intel Xeon)."]}